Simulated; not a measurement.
{"formula": "CoRh2Pt3", "space_group": "P2_1/m", "property": "orbital make-up of the electronic states", "method": {"name": "r²SCAN, with Löwdin's projections of the states", "program": "our DFT code", "known_error": "In our tests on 61 crystals, our DFT code and VASP agreed within 0.05 eV on a centre and 1 point on a share nine times in ten, but another choice of orbitals often changes a share by 10 to 60% of itself, and typically moves a centre by 0.1 eV, or by 0.3 for an early metal's d and 0.7 for a metal's p."}, "notes": ["Our DFT code projects the states on free atoms' orbitals, made orthogonal by Löwdin's method, and our own script averages over energy, so counts and shares are approximate.", "A shell's centre is the mean energy of the middle 80% of its filled states, over all its element's atoms, and its marks are the means around their 10% and 90% points. Its count includes its share of the bonds, so a formally empty shell has one too.", "Energies are from the Fermi level, and states are counted down to −12 eV. A shell may have gaps between its marks, so its centre is a mean and needn't be a level. Weight in a distant band can pull a mark far out, and the centre too.", "Densities of states are of both spins, and are converged to about 5%, except beside narrow peaks and in dips. Those at the Fermi level are averaged over about 0.1 eV, so beside a steep edge they take in its tail.", "The rest of the states lies in shells that aren't named, such as most elements' outer s, or in no orbital, as between the atoms. Most metals' empty p shells aren't projected on, so their neighbours' counts and shares take in part of that weight.", "These states are calculated without spin–orbit coupling, which would split Pt 5d.", "The remaining notes are on the crystal's structure and ground state.", "r²SCAN puts the magnetic metals Cr, Fe and Co too low in energy beside many of their compounds, so one that has been made can seem unstable, most of all where that element is among its competing phases.", "The magnetic orders were compared without spin–orbit coupling, which is strong on Rh, and can change which is lowest.", "r²SCAN can give a metal moments that are too large, or that the real one lacks, and can choose the wrong order."], "structure": {"cell": {"a": 5.45, "b": 3.836, "c": 8.192, "beta": 90.65}, "sites": [["Co", "2e", 0.1278, 0.25, 0.2456], ["Rh", "2e", 0.1206, 0.25, 0.9207], ["Rh", "2e", 0.6253, 0.25, 0.5866], ["Pt", "2e", 0.1213, 0.25, 0.5819], ["Pt", "2e", 0.63, 0.25, 0.2523], ["Pt", "2e", 0.6328, 0.25, 0.911]], "relaxed_in": "r²SCAN", "starting_structure": "a calculated one from the Alexandria database"}, "values": {"filled_shells": {"Co 3d": {"electrons_per_atom": 7.5, "centre_eV": -2.87, "lower_mark_eV": -5.1, "upper_mark_eV": -0.7}, "Rh 4d": {"electrons_per_atom": 8.2, "centre_eV": -2.82, "lower_mark_eV": -5.7, "upper_mark_eV": -0.5}, "Pt 5d": {"electrons_per_atom": 8.9, "centre_eV": -3.69, "lower_mark_eV": -6.1, "upper_mark_eV": -1.0}}, "states_at_the_fermi_level_per_eV_per_atom": 0.93, "mean_states_per_eV_per_atom_in_ranges_from_the_fermi_level": {"−1.5 to 0 eV": 1.27, "−0.3 to 0 eV": 1.05, "0 to 0.3 eV": 0.9, "0 to 1.5 eV": 0.84}, "shares_at_the_fermi_level_percent": {"Rh 4d": 43, "Pt 5d": 37, "Co 3d": 12, "the rest": 7}, "states_at_the_fermi_level_per_eV_per_atom_of_its_element": {"Co 3d": 0.68, "Rh 4d": 1.21, "Pt 5d": 0.69}}, "ground_state": {"method": "r²SCAN", "program": "our DFT code", "energy_above_hull_meV_per_atom": 24, "magnetic_order": "ferromagnetic"}, "notes_on_the_results": {"notes": ["Within 1.5 eV of the Fermi level the density of states, per eV and atom and averaged over about 0.1 eV, is highest (1.46) at −0.70 eV. Within 1.5 eV of the Fermi level it is lowest (0.36) at the upper end of that range."]}, "run_times": {"this_property": ["Our DFT code, r²SCAN single point with density of states (12 atoms, 315 k-points, 1,632-point k-mesh for the density of states, spin-polarised): 2.0 min on 16 vCPUs (AMD EPYC)."]}}